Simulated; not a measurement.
{"step": "CNH2* → CNH* + H*", "face": "RuAl(100)", "about": "Part of a network of reactions for the thermal atomic layer deposition of RuAl on itself. The slab was cut from the crystal at rev-vdW-DF2's lattice (a = 2.993 Å), and is 8.8 Å thick, with its lowest 57% of atoms held and Al outermost. In rev-vdW-DF2 it had the lowest surface energy of 8 endings of 5 low-index faces that aren't polar, each in its smallest cell, at chemical potentials midway between those of the film's equilibria with its two neighbouring solids. In rev-vdW-DF2's tests of this slab with Cl, CO and an adatom, a finer k-mesh than the energies' moved an energy of adsorption by up to 0.02 eV (0.9%), a wider cell (where the site was the same) by 0.02 eV (0.9%), and more held layers by 0.02 eV (1.2%), where the percentages are of those energies' mean size.", "method": "Plane-wave PAW DFT in our DFT code. rev-vdW-DF2 made the structures and vibrations, from starts that learned potentials proposed, and r²SCAN+rVV10, optB88-vdW and RPBE are single points on those structures. optB88-vdW is close kin to rev-vdW-DF2, so their agreement shows little, and RPBE has no dispersion, so it binds large fragments too weakly. A star marks what is adsorbed. Each fragment is alone in its cell on a clean face, where a film that grows is crowded and rough. Energies are electronic, with no zero-point energy unless they say so. The slab is Al48Ru36, with its lowest 48 atoms held, in a cell of 1.07 nm² by 25 Å, with a dipole correction. Its k-mesh is 2×2 shifted for structures and 3×3 for energies, which are extrapolated from a Gaussian smearing of 0.2 eV. Each energy had a search for lower electronic states. rev-vdW-DF2's also tested for a magnet, and the other methods have spin only where it found one. Wavenumbers are with the slab held still, so by the reduced mass the stretch of a bond to one of its atoms is too low, by up to about half where that atom is much the lighter. Reactants and products are each at their lowest found, and apart, from runs that aren't among those timed here. Atoms count as bonded within 1.22 times the sum of their covalent radii plus 0.1 Å, and hollows of different stacking aren't told apart.", "search": "The learned potential PET-MAD began 18 scans and 40 guesses with the bonds half made, and refined the lowest, which it also tried at 24 other places. Another learned potential climbed from 32 copies of the lowest tops. DFT tried 3 of the lowest paths, and a lower one may exist. Moves between sites and conformers are taken to be faster than the step. One calculator jumped between all these structures, which is the likely cause of any warning on its trajectory's energy.", "known_errors": ["Against 15 barriers of small molecules on Ru, Rh, Ir and NiAl, derived from measurements (three are those of functionals that match molecular beams, one of them RPBE), the mean absolute error was 0.41 eV (46% of the mean size) in rev-vdW-DF2, 0.50 (55%) in r²SCAN+rVV10, 0.35 (39%) in optB88-vdW and 0.16 (18%) in RPBE. On average rev-vdW-DF2 put the 7 from the gas 0.56 eV (77%) too low, the 5 splittings on the surface 0.29 eV (31%) too low and the 3 recombinations 0.28 eV (22%) too high. In rev-vdW-DF2, 29 differences between them of over 0.2 eV (0.87 on average) were 58% off, and 86% had the right sign. So rev-vdW-DF2 missed our pass mark (0.2 eV and 25%, with differences under 50% off and 85% right in sign). RPBE met it. Trends between faces are barely tested. No measured case had a halogen, a precursor or a large ligand, or was on Mo or a silicide.", "A random 162 steps were searched again on PET-MAD alone, about three times as hard and from another seed. In rev-vdW-DF2 its top was over 0.1 eV lower (about 14% of a typical barrier) in 24, and that much higher in 11. Only 10 of the lower ones were converged saddles that lead to the products, and those were at most 0.5 eV lower.", "As a test of the program alone, VASP made r²SCAN+rVV10 single points on the same structures for 1099 steps of smaller fragments without spin. Its barriers differed from our DFT code's by a mean 0.004 eV (0.6% of their mean size), and by at most 0.03."], "outcome": "The top is a saddle that was converged on DFT's forces, with a negative curvature along its mode. DFT relaxations from its two sides gave the structures before and after it. Those could stop at 0.05 eV/Å, so either may be a shelf and no true minimum.", "top_above_the_reactants_eV": {"rev-vdW-DF2": 0.86, "r²SCAN+rVV10": 1.02, "optB88-vdW": 0.86, "RPBE": 0.95, "range": "0.16 eV, 17% of their mean size (0.16 eV without RPBE)"}, "reaction_energy_eV": {"rev-vdW-DF2": -0.4, "r²SCAN+rVV10": -0.19, "optB88-vdW": -0.5, "RPBE": -0.4, "range": "0.31 eV, 83% of their mean size (0.31 eV without RPBE)", "signs": "agree"}, "rates": {"about": "By transition-state theory, at kT/h over the highest in free energy of the top and the two sides, with no tunnelling, diffusion or count of equivalent paths. Where two fragments meet, a constant is per site, and is to be multiplied by both coverages. The adsorbate's atoms vibrate harmonically on a rigid slab, with imaginary modes and those under 50 cm⁻¹ raised to that, which understates the entropy of what is loosely bound.", "°C": [200, 300, 400], "forward": {"rev-vdW-DF2_zero_point_change_to_the_top_eV": -0.19, "rev-vdW-DF2_prefactor_over_the_top_at_300_°C_per_s": "7.5e+12", "log10_rate_constant_per_s": {"rev-vdW-DF2": [5.7, 7.0, 7.9], "r²SCAN+rVV10": [4.0, 5.6, 6.7], "optB88-vdW": [5.7, 7.0, 7.9], "RPBE": [4.7, 6.2, 7.2], "range": [1.7, 1.4, 1.2], "range_without_RPBE": [1.7, 1.4, 1.2]}}, "backward": {"rev-vdW-DF2_zero_point_change_to_the_top_eV": -0.03, "rev-vdW-DF2_prefactor_over_the_top_at_300_°C_per_s": "8.4e+12", "log10_rate_constant_per_s": {"rev-vdW-DF2": [-0.3, 2.1, 3.7], "r²SCAN+rVV10": [0.3, 2.5, 4.1], "optB88-vdW": [-1.3, 1.2, 3.0], "RPBE": [-1.2, 1.3, 3.0], "range": [1.6, 1.3, 1.1], "range_without_RPBE": [1.6, 1.3, 1.1]}}}, "in_rev-vdW-DF2": {"apart": {"CNH2*": "C to 3 Al and 1 Ru; N to 1 Al", "CNH*": "C to 4 Al and 1 Ru; N to 2 Al", "H*": "H to 1 Al"}, "along_the_path": {"before": {"eV_against_the_top_on_the_structures_mesh": -0.87, "parting_N2–H3_Å": 1.03, "bonded": "C to 3 Al and 1 Ru; N to 1 Al"}, "top": {"eV_against_the_top_on_the_structures_mesh": 0.0, "parting_N2–H3_Å": 1.53, "bonded": "C to 3 Al and 1 Ru; N to 1 Al; H to 1 Al"}, "after": {"eV_against_the_top_on_the_structures_mesh": -1.03, "parting_N2–H3_Å": 2.96, "bonded": "C to 4 Al and 1 Ru; N to 2 Al; H to 1 Al"}}, "at_the_top": {"bonds_to_the_slab_Å": {"C1–Al(s)": [1.98, 2.02, 2.53], "C1–Ru(s)": [2.25], "N2–Al(s)": [2.04], "H3–Al(s)": [1.78]}, "own_bonds_Å": {"C1–N2": 1.38, "N2–H4": 1.03}, "bader_charge_e": -2.16, "bader_charges_e": {"C1": -0.95, "N2": -1.21, "H3": -0.35, "H4": 0.36}, "work_function_eV": {"clean": 3.36, "with_it": 3.42}, "d_band_centre_of_the_bonded_atoms_when_clean_eV": -1.24, "largest_move_of_a_slab_atom_Å": 0.2, "wavenumbers_cm-1": "1074i 261 296 351 467 490 677 907 1154 1182 1303 3289", "structure_Å": "C1 0.00 0.00 0.95; N2 1.12 -0.32 1.70; H3 1.27 -1.84 1.69; H4 1.04 -0.21 2.72; Ru(s) 0.38 -0.31 -1.24; Al(s) -0.08 1.81 0.06; Al(s) -1.69 -0.68 0.19; Al(s) 2.41 0.06 0.17; Al(s) 0.86 -2.50 0.08"}}, "run_times": ["a search for a fragment's poses with the learned potential PET-MAD (88 atoms): 131 s on 16 vCPUs (AMD EPYC).", "a search for a step's saddles with the learned potential PET-MAD (88 atoms): 886 s on 16 vCPUs (AMD EPYC).", "rev-vdW-DF2 search for a saddle and its ends in our DFT code, with the learned potential PET-MAD choosing the steps, 2 runs (88 atoms): 394 to 579 s each on 16 vCPUs (AMD EPYC).", "rev-vdW-DF2 relaxation of a slab in our DFT code (84 atoms): 28 s on 16 vCPUs (AMD EPYC).", "rev-vdW-DF2 single point on a slab in our DFT code, with a search for lower electronic states, 3 runs (84 to 88 atoms): 19 to 260 s each on 16 vCPUs (AMD EPYC).", "r²SCAN+rVV10 single point on a slab in our DFT code, with a search for lower electronic states, 2 runs (84 to 88 atoms): 89 to 119 s each on 16 vCPUs (AMD EPYC).", "optB88-vdW single point on a slab in our DFT code, with a search for lower electronic states, 2 runs (84 to 88 atoms): 42 to 48 s each on 16 vCPUs (AMD EPYC).", "RPBE single point on a slab in our DFT code, with a search for lower electronic states, 2 runs (84 to 88 atoms): 21 to 45 s each on 16 vCPUs (AMD EPYC).", "searches for saddles and their ends with a learned potential, and not DFT (88 atoms): 12 s on one shared H100.", "rev-vdW-DF2 force constants of an adsorbate by finite differences in our DFT code (88 atoms): 429 s on 16 vCPUs (AMD EPYC)."]}